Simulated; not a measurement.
{"formula": "Nd10S19", "space_group": "P4_2/n", "property": "point defect", "of": {"defect": "Br on S's site", "site": ["S", "2a", 0.25, 0.25, 0.25]}, "method": {"name": "r²SCAN supercell at one k-point, searched from several starting structures in PBEsol, corrected for its size, and set against HSE06's band edges", "program": "VASP 6.6.1, with our DFT code for the band edges and the permittivity, and pydefect 0.10.1 for the correction"}, "notes": ["Aligned by the mean electrostatic potential, HSE06's valence-band top lies 0.39 eV below r²SCAN's, and its conduction-band bottom 0.06 eV above r²SCAN's, whose gap is 0.75 eV with the supercell's settings. The 4f electrons of Nd are held in the core, so any band edge, level or trapping that they would bring is left out. Unless it is said below, a deep level stays put while those edges move, so its depth changes by that edge's shift.", "The competing phases have Nd only as trivalent, so a real phase with another valence could raise the defect's least cost.", "Only the nearest neighbours are listed, so longer bonds may be left out.", "The remaining notes are on the crystal's structure and ground state.", "Nd is calculated as trivalent, with its 4f electrons held in the core, so their moment and levels are left out. Its PAW file is pslibrary's, regenerated with an added f projector that was set by agreement with VASP."], "caution": "Some of these results are doubtful; see the notes after them.", "structure": {"origin_choice": 2, "cell": {"a": 8.967, "c": 16.221}, "sites": [["Nd", "4e", 0.75, 0.25, 0.1142], ["Nd", "8g", 0.0408, 0.1517, 0.3774], ["Nd", "8g", 0.0557, 0.1455, 0.8973], ["S", "2a", 0.25, 0.25, 0.25], ["S", "4e", 0.75, 0.25, 0.4342], ["S", "8g", 0.0298, 0.6978, 0.2509], ["S", "8g", 0.049, 0.1517, 0.0737], ["S", "8g", 0.0532, 0.1482, 0.5619], ["S", "8g", 0.0779, 0.612, 0.7501]], "relaxed_in": "r²SCAN", "starting_structure": "a calculated one from the Materials Project"}, "values": {"host_band_gap_eV": 1.19, "stable_charges": [1, 0], "transition_levels": [{"charges": "+1/0", "above_valence_band_eV": 1.17, "below_conduction_band_eV": 0.02, "kind": "shallow donor"}], "formation_energy_with_fermi_level_at_valence_band_top_eV": {"+1": -0.31, "0": 0.86}, "formation_energy_with_fermi_level_in_mid_gap_eV": 0.28, "growth_for_these_energies": {"favours_the_defect": "most", "chemical_potentials_from_elements_at_0_K_eV": {"Br": -1.1, "S": -0.25}, "in_equilibrium_with": ["solid Nd₂S₃ from the Materials Project", "solid NdSBr from the Materials Project"]}}, "ground_state": {"method": "r²SCAN", "program": "our DFT code", "energy_above_hull_meV_per_atom": 0, "magnetic_order_without_4f_moments": "none"}, "notes_on_the_results": {"notes": ["Charges from +1 to −1 were calculated, in a supercell of 116 atoms whose images lie 12.7 Å apart. There, at one mean-value k-point, away from Γ, VASP relaxed twelve defect structures with PBEsol, and then, with r²SCAN, the best at each charge that the defect held. A relaxation stops, often at its first step in the second functional, once it is predicted to gain under 4 meV more in the first or 8 meV in the second, and that gain is counted. One that runs out of steps may have up to 50 meV left. The size correction (after Kumagai and Oba) uses a static permittivity of 15.8 to 18.9 by axis. Of three sites it is on the one that is lowest at a charge of +1, by 0.27 and 0.34 eV in PBEsol. Its other charges were started only there, and on another site its levels may differ. Of the six sites that S has, only three were calculated.", "The level (+1/0) is shallow: no deeper state of its electron was found by a search that began in PBEsol, and a hydrogen-like model with a calculated band mass of 0.4 free-electron masses binds it by roughly 0.017 eV.", "At a charge of +1, it has 4 Nd at 3.07 Å and 8 S at 3.23 to 3.47 Å, where S had 4 Nd at 2.93 Å and 8 S at 3.19 to 3.49 Å.", "At a charge of −1 the extra electrons spread widely from each of the search's usual starting structures that settled in PBEsol, whose conduction band lies too low. So four distorted starting structures were relaxed again at a k-point where that band lies 0.86 eV higher. None gave a settled structure with those electrons localised in the gap. A DX centre isn't ruled out.", "Br₂ is taken as no richer than at 1000 K and 1 bar, and all else is at 0 K. With the Fermi level less than 0.31 eV above the valence-band top its energy is below zero, so it would form until it had pushed the Fermi level back.", "The remaining notes are on the crystal's structure and ground state.", "At its size, the gap in r²SCAN is typically 20 to 40% too narrow, by our tests, and can be under half the real one."], "on_the_method": {"known_error": "Twenty donors' levels were 0.15 eV from measured ones on average, but the seven deeper than 0.1 eV were 0.4 off and the worst 1.4; formation energies were 0.5 eV off for Schottky and Frenkel pairs, nearly all in halides, and a like calculation of neutral oxygen vacancies was 0.8 eV off."}}, "run_times": {"this_property": ["Our DFT code, r²SCAN single point (58 atoms, 8 k-points): 35 s on 4 vCPUs (AMD EPYC).", "Our DFT code, HSE06 single point (58 atoms, 4 k-points): 3.5 min on 32 vCPUs (AMD EPYC).", "Our DFT code, r²SCAN single point with band energies (58 atoms, 18 k-points, bands at 4 k-points): 19 s on 16 vCPUs (AMD EPYC).", "Our DFT code, r²SCAN DFPT Γ-point phonons, permittivity and Born charges with their ground state (58 atoms, 36 k-points, 144-point k-mesh for the field's response in a reduced basis): 18 min on one H100 GPU.", "pydefect, finite-size charge corrections, 11 runs: 2 to 3 s each on 4 vCPUs (AMD EPYC), summing to 26 s.", "Its runs, timed or not, include those on the perfect crystal, and any on an element, but not those behind its hull of competing phases."]}}